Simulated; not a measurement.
{"formula": "HfPdPtAu", "space_group": "I-4m2", "property": "electron–phonon coupling and superconductivity", "method": {"name": "Harmonic phonons and their coupling to the electrons by linear response in r²SCAN, without spin–orbit coupling, and then the isotropic Eliashberg equations, with an assumed μ* of 0.13, the conventional value (arXiv:cond-mat/9604124), which we take at the phonons' root mean square energy", "program": "dft", "known_error": "In our tests on 39 superconductors it gave 0.3 to 5.5 times the measured transition temperature, and typically 1.3 times, on 20 its λ was typically 1.5 times the value inferred from experiment, and a few metals that hardly superconduct, or don't, got transitions of up to 12 K."}, "notes": ["The mesh of phonons stands for a supercell 11 Å wide. The electrons' smearing of 0.4 eV, with which the phonons were calculated, can hide a weak charge-density wave. For the sums over the Fermi surface, the phonons and their coupling were interpolated onto a much denser mesh.", "Spin–orbit coupling is left out, which may matter with Pt and Au.", "A transition temperature of zero means that none was found down to 0.1 K."], "structure": {"cell": {"a": 4.06, "c": 8.043}, "sites": [["Hf", "2a", 0, 0, 0], ["Pd", "2c", 0, 0.5, 0.25], ["Pt", "2d", 0, 0.5, 0.75], ["Au", "2b", 0, 0, 0.5]], "relaxed_in": "r²SCAN", "starting_structure": "a calculated one from the Alexandria database"}, "values": {"electron_phonon_coupling_lambda": 0.16, "lambda_by_the_element_that_moves": {"Hf": 0.04, "Pd": 0.03, "Pt": 0.04, "Au": 0.04}, "three_lowest_branches_share_of_lambda_percent": 32, "most_strongly_coupled_share_of_the_zone_that_gives_half_of_lambda_percent": 45, "superconducting_temperature_K": 0.0, "superconducting_temperature_at_other_mu_star_K": {"0.10": 0, "0.16": 0}, "superconducting_temperature_anisotropic_K": 0.0, "sommerfeld_coefficient_with_phonon_enhancement_mJ_per_K2_per_mol_of_formula_units": 3.0, "states_of_both_spins_at_fermi_level_per_eV_per_atom": 0.28, "plasma_energy_eV": 4.8, "root_mean_square_fermi_speed_1e6_m_per_s": 0.72, "coupling_weighted_logarithmic_mean_phonon_energy_meV": 13, "coupling_weighted_root_mean_square_phonon_energy_meV": 14, "lambda_times_mean_square_phonon_energy_meV2": 33, "phonon_energy_below_which_half_of_lambda_lies_meV": 13, "highest_phonon_energy_meV": 22}, "ground_state": {"method": "r²SCAN", "program": "dft", "energy_above_hull_meV_per_atom": 10, "magnetic_order": "none"}, "notes_on_the_results": {"notes": ["With an eighth of the points on the mesh for the Fermi surface, λ comes out within 1%. The full mesh's density of states is within 3% of the converged one. The phonons' own mesh wasn't refined. At q = (0.5, 0, 0.5) in the reciprocal axes of the cell that is given, where a distortion would double the primitive cell, the phonons are merely interpolated, so an instability there could be missed."]}, "run_times": {"this_property": ["r²SCAN single point (4 atoms, 128 k-points): 4 s on 4 vCPUs (AMD EPYC).", "r²SCAN relaxation (4 atoms, 600 k-points, 3 steps): 9 s on 4 vCPUs (AMD EPYC).", "r²SCAN relaxation (4 atoms, 3,456 k-points, 3 steps): 15 s on 16 vCPUs (Intel Xeon).", "r²SCAN DFPT electron–phonon coupling with its ground state, Boltzmann resistivity and Eliashberg equations (4 atoms, 432 k-points, 16-point q-mesh, 8,192-point fine k- and q-mesh): 68 min on 16 vCPUs (AMD EPYC).", "Together these used 18 vCPU-hours."]}}